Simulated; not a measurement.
{"material": "perovskite SrTiO₃ with 2 La for Sr and 1 Sr vacancy in 4 formula units, in the lowest arrangement found, stress-free", "wanted": "its permittivity, soft modes and gap, as a capacitor's dielectric", "series": ["perovskite SrTiO₃ with n times 2 La for Sr and 1 Sr vacancy, in the lowest arrangement found, stress-free: the share changes", "perovskite SrTiO₃ with 2 M for Sr and 1 Sr vacancy in 4 formula units, in the lowest arrangement found, stress-free: M changes"], "method": "Plane-wave PAW DFT in VASP 6.6.1 (a patched build, r10), at 0 K and without spin, in a neutral periodic cell, SrLa₂Ti₄O₁₂. It has a cutoff of 600 eV, mostly the GW potentials, a correction for Pulay stress, and 16 k-points, moved a quarter of a step off Γ. The learned potential PET-MAD relaxed all 3 distinct arrangements of the added and missing atoms. It then searched for distortions from 40 shaken starts, and PBEsol relaxed its lowest minimum. Each functional relaxed the atoms and the lattice itself, and went on downhill wherever a vibration at Γ was unstable, alone or with a strain, whose stiffness was taken from the learned potential. So only distortions with this cell's period were tried. Force constants are by central differences: along all 54 directions in PBEsol, and along the soft and polar ones (10 in r²SCAN+rVV10 and 10 in the LDA) in the others, with PBEsol's between the rest. Optical permittivities and Born charges are by perturbation theory, which VASP doesn't have for meta-GGAs. So each permittivity that is labelled r²SCAN+rVV10 has that functional's structure and forces, but PBEsol's optical part and Born charges on that structure. For fields of 1 MV/cm, the atoms are relaxed at fixed strain under the field's forces on their zero-field Born charges, with the symmetry that the field leaves. Gaps are on a finer mesh through Γ. A hybrid's is for the r²SCAN+rVV10 structure, as PBEsol's gap there plus the hybrid's change from it on a coarse mesh. The dielectric-dependent hybrid is PBE0 with its share of exact exchange set to 1 over PBEsol's mean optical permittivity there.", "definitions": "Permittivities are relative and at fixed strain, for one domain with classical ions at 0 K, and have no part from moving walls, hopping defects or carriers. a, b and c are the conventional axes of the ideal perovskite structure, as this cell deforms them. Where it shears them, values along a, b and c are along the three perpendicular directions that lie nearest to them. A mean is a third of the trace. A numerical range is for every force constant being 0.1 eV/Å² stiffer or softer, and a permittivity is given as over a value where a direction that carries a dipole is too flat to resolve. The permittivity between two fields is the change in electric displacement over the change in field, each applied to the relaxed cell. An axis's soft mode is the lowest transverse vibration that gives at least a tenth of the ions' permittivity along it, or else the one that gives most. Where several give about a tenth, a slight change in the forces can change which that is. A negative frequency is an imaginary one. A polar distortion is one that allows a polarisation which the ions on their ideal sites wouldn't, and may be only a dopant's off-centring. Shifts are from the nearest ideal sites, less the anions' mean shift. Their polarisation has no part from the electrons, and includes that of the atoms that move around a dopant or vacancy, which isn't ferroelectricity. Space groups hold within 0.012 Å, and coordinations are Hoppe's effective ones. A cell's framework is the bonds of the cations on Ti's sites, up to 1.3 times each one's mean length. The cell counts as its phase while it keeps most of the ideal framework's bonds, gains few others, and keeps roughly its shape, so it may be tilted, distorted, or rebuilt around a dopant.", "known_errors": ["Against measurements, where the first method is judged by marks that were set beforehand. In these checks alone, a cell with any polar distortion counts as having a 1/ε of 0, since none of the measured crystals is ferroelectric.", "1/ε of titanates and KTaO₃ at room temperature, in r²SCAN+rVV10, PBEsol and the LDA: 5 values are off by a mean 46%, 61% and 32%, or with signs −43%, −61% and −12% (mark 20%). That misses. Scored again afterwards, with each polar cell's own permittivity: 5 values are off by a mean 36%, 42% and 32%, or with signs −33%, −41% and −12%.", "1/ε of rutile, titanates and BaZrO₃ under 50 K, in r²SCAN+rVV10, PBEsol and the LDA: 6 values are off by a mean 32%, 49% and 31%, or with signs −27%, −49% and −2.7% (mark 20%). That misses.", "1/ε between undoped oxides or their axes, in r²SCAN+rVV10, PBEsol and the LDA: 20 changes are off by 23%, 24% and 26% of their mean size (mark 50%); the sign is right in 20, 20 and 20 of 20 (mark 80%). That passes. Scored again afterwards, with each polar cell's own permittivity: 20 changes are off by 24%, 26% and 26% of their mean size; the sign is right in 20, 19 and 20 of 20.", "1/ε with doping or alloying, in rutile, perovskites and MgO, where Al in rutile has only a sign, in r²SCAN+rVV10, PBEsol and the LDA: 7 changes are off by 132%, 122% and 136% of their mean size (mark 50%); the sign is right in 8, 5 and 7 of 10 (mark 80%). That misses. Scored again afterwards, with each polar cell's own permittivity: 7 changes are off by 62%, 72% and 63% of their mean size; the sign is right in 8, 6 and 7 of 10.", "Whether a crystal, alloy or strained film is ferroelectric when cold, in r²SCAN+rVV10, PBEsol and the LDA: it's right in 17, 15 and 17 of 19 (mark 80%). That passes.", "SrTiO₃'s permittivity between ±1 MV/cm at room temperature, from a fit that is probably extrapolated, and which of two directions in rutile a field lowers more, in r²SCAN+rVV10, PBEsol and the LDA: 1 value is off by 39%, 54% and 17%, or with signs 39%, 54% and 17% (mark 30%); the sign is right in 1, 1 and 1 of 1 (mark 100%). That misses.", "Undoped oxides' soft modes at room temperature, in r²SCAN+rVV10, PBEsol and the LDA: 11 values are off by a mean 17%, 27% and 15%, or with signs −14%, −27% and −9% (mark 15%). That misses.", "Undoped oxides' lattice constants at room temperature, in r²SCAN+rVV10, PBEsol and the LDA: 12 values are off by a mean 0.2%, 0.3% and 1.2%, or with signs −0.2%, −0.3% and −1.2% (mark 0.5%). That passes.", "Undoped oxides' optical permittivity, which for the first method is PBEsol's on its structure, in r²SCAN+rVV10, PBEsol and the LDA: 7 values are off by a mean 15%, 16% and 15%, or with signs 15%, 16% and 15% (mark 10%). That misses.", "Undoped oxides' gaps, mostly optical ones, in HSE06, the dielectric-dependent hybrid, r²SCAN+rVV10, PBEsol and the LDA: 18 values are off by a mean 8%, 6%, 29%, 42% and 40%, or with signs −2.6%, 3.0%, −29%, −42% and −40% (mark 10%); 11 changes are off by 38%, 20%, 38%, 48% and 43% of their mean size (mark 50%); the sign is right in 10, 11, 10, 9 and 10 of 11 (mark 80%). That passes.", "Undoped SrTiO₃ is slightly ferroelectric here in r²SCAN+rVV10 and PBEsol, but not in the LDA, so a change that undoes this can raise its permittivity. The real crystal isn't polar even when cold, because of its ions' quantum motion, which is left out here.", "A ferroelectric cell's permittivity is that of one frozen domain. So a dopant or strain that makes it more polar can lower it here, and yet raise it at room temperature, by bringing the Curie point nearer. No such permittivity has a check against measurements.", "A finer k-mesh moved a soft mode's force constant by up to 0.1 eV/Å² in rutile, anatase and SrTiO₃, which is about 3% of a permittivity of 100, and 30% of one of 1,000. Equivalent axes can differ by as much. Four cases were repeated whole on finer meshes, which moved their gaps by under 1%.", "In the first 63 repeats in Quantum ESPRESSO, with other potentials, PBEsol's 1/ε differed by a median 3%. Soft crystals differed more: KTaO₃'s permittivity was about 330 here and 2,500 there, and BaO's 109 and 75.", "A doped cell is one arrangement, and not an average over them. So the arrangement, and the cell's shape, can decide the sign of a change, and of a trend with the share.", "The learned potential slightly favours polar forms. Of the first 135 cells that were searched again from another seed, two ended lower, by 1 and 4 meV per formula unit. "], "doubts": ["Some of these results are doubtful; see the notes after them."], "static_permittivity_along_a_b_c": {"r²SCAN+rVV10": [120, 371, 139], "PBEsol": [110, 358, 147], "LDA": [101, 216, 101]}, "mean_static_permittivity": {"r²SCAN+rVV10": 210, "PBEsol": 205, "LDA": 139}, "optical_permittivity_along_a_b_c": {"PBEsol on the r²SCAN+rVV10 structure": [6.39, 6.41, 6.32], "PBEsol": [6.35, 6.38, 6.32], "LDA": [6.41, 6.41, 6.32]}, "along b (the most polarisable axis in PBEsol)": {"static_permittivity's_numerical_range": {"r²SCAN+rVV10": [238, "no upper bound"], "PBEsol": [255, "no upper bound"], "LDA": [169, "no upper bound"]}, "permittivity_between_fields_of_±1_MV_per_cm": {"r²SCAN+rVV10": 183, "PBEsol": 192, "LDA": 154}, "polarisation_gained_in_each_field_uC_per_cm2": {"r²SCAN+rVV10": [16.07, 16.07], "PBEsol": [16.88, 16.88], "LDA": [13.58, 13.58]}, "energy_stored_in_each_field_J_per_cm3": {"r²SCAN+rVV10": [6.13, 6.13], "PBEsol": [6.61, 6.61], "LDA": [5.9, 5.9]}}, "soft_mode_along_a_b_c_per_cm": {"r²SCAN+rVV10": [75, 31, 54], "PBEsol": [70, 35, 53], "LDA": [74, 40, 56]}, "its_share_of_the_ions'_permittivity": {"r²SCAN+rVV10": [0.15, 0.57, 0.19], "PBEsol": [0.16, 0.52, 0.2], "LDA": [0.14, 0.46, 0.19]}, "the_cell's_lowest_and_highest_optical_vibration_per_cm": {"PBEsol": [35, 825]}, "gap_eV": {"r²SCAN+rVV10": 2.6, "PBEsol": 2.25, "LDA": 2.21, "HSE06": 3.73, "dielectric-dependent hybrid": 3.62}, "dielectric-dependent_hybrid's_share_of_exact_exchange": 0.157, "space_group": {"r²SCAN+rVV10": "Amm2, with a polar distortion", "PBEsol": "Amm2, with a polar distortion", "LDA": "Amm2, with a polar distortion"}, "a_b_c_A": {"r²SCAN+rVV10": [3.883, 3.847, 3.894], "PBEsol": [3.881, 3.836, 3.881], "LDA": [3.847, 3.806, 3.852]}, "angles_deg": {"r²SCAN+rVV10": [90.0, 90.0, 90.0], "PBEsol": [90.0, 90.0, 90.0], "LDA": [90.0, 90.0, 90.0]}, "volume_per_formula_unit_A3": {"r²SCAN+rVV10": 58.16, "PBEsol": 57.78, "LDA": 56.4}, "mean_polar_shift_of_Ti_along_a_b_c_A": {"r²SCAN+rVV10": [-0.045, 0.0, 0.0], "PBEsol": [-0.054, 0.0, 0.0], "LDA": [-0.041, 0.0, 0.0]}, "polarisation_of_the_ions'_shifts_by_formal_charges_uC_per_cm2": {"r²SCAN+rVV10": 7.3, "PBEsol": 8.9, "LDA": 7.0}, "mean_angle_at_the_anions_that_join_octahedra_deg": {"r²SCAN+rVV10": 166.0, "PBEsol": 165.0, "LDA": 165.2}, "what_explains_them_in_r²SCAN+rVV10": {"by_element": {"La": {"mean_bond_A": 2.639, "shortest_bond_A": 2.524, "coordination": 10.9, "largest_shift_A": 0.06, "mean_PBEsol_born_charge_along_a_b_c_e": [4.49, 4.26, 3.84]}, "Sr": {"mean_bond_A": 2.731, "shortest_bond_A": 2.584, "coordination": 10.9, "largest_shift_A": 0.06, "mean_PBEsol_born_charge_along_a_b_c_e": [2.53, 2.43, 2.7]}, "Ti": {"mean_bond_A": 1.944, "shortest_bond_A": 1.876, "coordination": 5.8, "largest_shift_A": 0.09, "mean_PBEsol_born_charge_along_a_b_c_e": [6.78, 6.93, 7.03]}, "O": {"largest_shift_A": 0.34, "mean_PBEsol_born_charge_along_a_b_c_e": [-3.22, -3.22, -3.21]}}, "framework's_bonds": {"ideal": 24, "lost": 0, "new": 0}, "valence_edge": {"over_the_mean_potential_at_the_oxygen_cores_eV": 122.15, "elements'_shares": {"O": 0.97}}, "conduction_edge": {"over_the_mean_potential_at_the_oxygen_cores_eV": 124.75, "elements'_shares": {"Ti": 0.91, "O": 0.06}}}, "changes": {"from": "perovskite SrTiO₃, stress-free", "1000 over the mean static permittivity": {"r²SCAN+rVV10": 3.3, "PBEsol": 1.8, "LDA": 5.7, "methods_agree_on_the_sign": "yes"}, "the permittivity between fields of ±1 MV/cm along the most polarisable axis": {"r²SCAN+rVV10": -56.0, "PBEsol": -75.0, "LDA": -41.0, "methods_agree_on_the_sign": "yes"}, "the gap, in eV": {"r²SCAN+rVV10": 0.22, "PBEsol": 0.13, "LDA": 0.23, "HSE06": 0.24, "dielectric-dependent hybrid": 0.2, "methods_agree_on_the_sign": "yes"}}, "wholly_in_r²SCAN+rVV10": {"no_result": "The runs in finite fields, for r²SCAN+rVV10's own optical permittivity and Born charges, hadn't converged, since those charges were far from adding up to zero."}, "r²SCAN+rVV10_structure": {"cell_A": [[3.883, 3.847, 0.0], [3.883, -3.847, 0.0], [0.0, 0.0, -7.788]], "fractional_positions": {"La": "0.9942 0.9942 0.5000; 0.5008 0.5008 0.5000", "Sr": "0.9943 0.9943 0.0000", "Ti": "0.9960 0.4966 0.7607; 0.9960 0.4966 0.2393; 0.4966 0.9960 0.7607; 0.4966 0.9960 0.2393", "O": "0.9666 0.5325 0.5000; 0.0265 0.4722 0.0000; 0.2502 0.2502 0.7064; 0.5325 0.9666 0.5000; 0.2502 0.2502 0.2936; 0.4722 0.0265 0.0000; 0.2461 0.7578 0.7336; 0.2461 0.7578 0.2664; 0.7578 0.2461 0.7336; 0.7597 0.7597 0.7647; 0.7578 0.2461 0.2664; 0.7597 0.7597 0.2353"}}, "notes_on_the_results": {"doubts": ["In r²SCAN+rVV10, PBEsol and the LDA a vibration that carries a dipole is so soft that the static permittivity along b (the most polarisable axis in PBEsol) is uncertain by more than 20%.", "In r²SCAN+rVV10, PBEsol and the LDA the cell is polar, so its permittivity may be a frozen ferroelectric's, and far from that at room temperature."]}, "run_times": ["a search with the learned potential PET-MAD (19 atoms): 108 s on 16 vCPUs (Intel Xeon).", "PBEsol relaxation in VASP, 2 runs (19 atoms): 296 to 319 s each on 16 vCPUs (AMD EPYC).", "PBEsol forces on displaced atoms in VASP, 2 runs (19 atoms): 1,087 to 1,316 s each on 16 vCPUs (AMD EPYC).", "r²SCAN+rVV10 relaxation in VASP (19 atoms): 884 s on 16 vCPUs (AMD EPYC).", "PBEsol permittivity and Born charges by perturbation theory in VASP, 2 runs (19 atoms): 1,072 to 1,085 s each on 16 vCPUs (AMD EPYC).", "r²SCAN+rVV10 forces on displaced atoms in VASP, 2 runs (19 atoms): 1,079 to 1,389 s each on 16 vCPUs (AMD EPYC).", "r²SCAN+rVV10 relaxation under constant forces in VASP, 2 runs (19 atoms): 947 to 1,484 s each on 16 vCPUs (AMD EPYC).", "r²SCAN+rVV10 levels on a fine mesh in VASP (19 atoms): 348 s on 16 vCPUs (AMD EPYC).", "PBEsol relaxation under constant forces in VASP (19 atoms): 408 s on 16 vCPUs (AMD EPYC).", "PBEsol levels on a fine mesh in VASP, 2 runs (19 atoms): 120 to 129 s each on 16 vCPUs (Intel Xeon).", "LDA relaxation in VASP (19 atoms): 310 s on 16 vCPUs (AMD EPYC).", "LDA forces on displaced atoms in VASP (19 atoms): 753 s on 16 vCPUs (AMD EPYC).", "LDA permittivity and Born charges by perturbation theory in VASP (19 atoms): 948 s on 16 vCPUs (AMD EPYC).", "LDA relaxation under constant forces in VASP (19 atoms): 377 s on 16 vCPUs (AMD EPYC).", "LDA levels on a fine mesh in VASP (19 atoms): 223 s on 16 vCPUs (AMD EPYC).", "HSE06 single point in VASP (19 atoms): 303 s on 32 vCPUs (AMD EPYC).", "dielectric-dependent hybrid single point in VASP (19 atoms): 452 s on 32 vCPUs (AMD EPYC).", "r²SCAN+rVV10 permittivity and Born charges in finite fields in VASP (19 atoms): 2,679 s on 32 vCPUs (Intel Xeon)."]}